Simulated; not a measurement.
{"material": "Li2Si", "space_group": "R-3m (166)", "method": "Plane-wave PAW DFT in our DFT code, on a perfect, fully ordered crystal, which may really be disordered, or stable only at another pressure or temperature. The main method, r²SCAN, relaxed it at 0 K within its space group, and searched its primitive cell for a lower electronic or magnetic state. Its Fermi surface is in r²SCAN, PBEsol, LAK (the meta-GGA of Lebeda, Aschebrock and Kümmel) and HSE06, all from that structure and any moments, with no further search. Spin–orbit coupling is left out unless it's named. The interpolated bands were cut into sheets at a row of energies, for a thermal mean at 295 K, and Chambers's formula was summed over the electrons' semiclassical orbits on them, without magnetic breakdown. Except in any section on phonons, the scattering isn't calculated. Every state is assumed to have either the same mean free path λ or the same relaxation time, whose size then cancels from the weak-field Hall coefficient.", "definitions": "The Hall tensor R is that of E = (R B) × J, and is negative for electrons. Its mean is a third of its trace. The Hall density is 1/|eR|, from that mean, and counts the carriers only for a single round pocket. ρλ is the resistivity times an equal path, and its mean is that of the mean conductivity. The Hall mobility is the size of the mean R over the mean resistivity, so in an anisotropic metal it mixes directions. It's left out where the anisotropy is extreme, or puts it above the mobility for every choice of axes. The ballistic conductance is per area of the named plane. x lies along a, y in the plane of a and b, and z at right angles to both.", "tests": "Our tests, as shares of a Hall tensor's largest component (or of 0.5e-10 m³/C, if that is more), for assumed scattering: in the main method, finer meshes and sheets moved about 4,000 metals' tensors at 0 K by a median 0.3%, about one in 100 by over 10%, and the worst by 56%. Our own sum over the triangles stands in for the orbits where the usual sheets failed, where ρλ differs over tenfold between directions, or where the tensors at 0 and 295 K lie very far apart. In PBEsol, VASP with BoltzTraP2 repeated 131 cells of up to 8 atoms within a median 2.5% for equal paths and 5% for equal times, though a tenth were over about 20% off, and the worst 73%. The finer settings moved the mean transverse magnetoresistance at 100 T nm by a median 0.3% of itself and up to 20%, where it's over 0.001%. HSE06's k-mesh is twice as coarse as the others', and neither it nor the phonons' meshes were tested.", "lab_check": "Our Hall coefficients missed their lab check, which was fixed beforehand for equal paths. In 15 nonmagnetic compounds at room temperature, two of them silicides and none an aluminide, the main method's differed from the measured ones by a median 59%, with one sign wrong, and 5 of 14 elements' signs were wrong too. For equal times the compounds' differed by 57%, with no sign wrong. With the phonons' own scattering they differed by 39%, with no sign wrong, in the 14 that gave a value. Most of the measurements are of films or were read off figures, and three doubtful ones were left out. Other studies of three of our worst misses, which we looked for only afterwards, differ from those used by up to tenfold and lie nearer to ours, so these figures may overstate our errors up to twofold.", "doubts": ["Some of these results are doubtful; see the notes after them."], "with_the_phonons'_scattering": "Its phonons weren't calculated, so its stability is unchecked too.", "Hall_coefficient_at_295_K_for_assumed_scattering_1e-10_m3_C": {"r²SCAN": {"equal_mean_free_paths": {"field along a": -3.98, "field along c": -1.97, "mean": -3.31}, "equal_relaxation_times": {"field along a": -3.52, "field along c": -0.719, "mean": -2.58}}, "PBEsol": {"equal_mean_free_paths": {"field along a": -4.08, "field along c": -1.89, "mean": -3.35}, "equal_relaxation_times": {"field along a": -3.79, "field along c": -0.78, "mean": -2.79}}, "LAK": {"equal_mean_free_paths": {"field along a": -3.91, "field along c": -2.05, "mean": -3.29}, "equal_relaxation_times": {"field along a": -3.26, "field along c": -0.662, "mean": -2.4}}, "HSE06": {"equal_mean_free_paths": {"field along a": -4.07, "field along c": -1.97, "mean": -3.37}, "equal_relaxation_times": {"field along a": -3.69, "field along c": -0.757, "mean": -2.71}}}, "its_mean_for_equal_paths": {"sign": "All 4 methods with a value have it negative, though they share that assumption.", "range_across_methods_1e-10_m3_C": 0.08, "as_percent_of_their_mean_size": 2.4}, "from_that_mean": {"r²SCAN": {"sign": "as of electrons", "Hall_density_1e22_per_cm3": 1.89, "Hall_density_per_atom": 0.317, "Hall_mobility_for_each_nm_of_path_cm2_V_s": 1.43}, "PBEsol": {"sign": "as of electrons", "Hall_density_1e22_per_cm3": 1.86, "Hall_density_per_atom": 0.313, "Hall_mobility_for_each_nm_of_path_cm2_V_s": 1.46}, "LAK": {"sign": "as of electrons", "Hall_density_1e22_per_cm3": 1.9, "Hall_density_per_atom": 0.318, "Hall_mobility_for_each_nm_of_path_cm2_V_s": 1.41}, "HSE06": {"sign": "as of electrons", "Hall_density_1e22_per_cm3": 1.85, "Hall_density_per_atom": 0.311, "Hall_mobility_for_each_nm_of_path_cm2_V_s": 1.45}}, "by_band_in_r²SCAN_for_equal_paths": {"about": "The bands near the Fermi level, upwards in energy, but for those with next to no part. Two that a screw axis sticks together on a face of the zone count as one.", "bands": [{"percent_of_the_conductivity": 39.4, "part_of_the_mean_Hall_coefficient_1e-10_m3_C": 1.14}, {"percent_of_the_conductivity": 60.6, "part_of_the_mean_Hall_coefficient_1e-10_m3_C": -4.45}]}, "magnetoresistance": {"about": "The rise of the resistivity in a field, in % and to no finer than 0.001, for equal paths. It depends only on the field times the path. A mean is over fields and currents along x, y and z. These values have no lab check.", "transverse_mean": {"r²SCAN": {"100 T nm": 0.24, "1000 T nm": 18.0}, "PBEsol": {"100 T nm": 0.24, "1000 T nm": 18.0}, "LAK": {"100 T nm": 0.24, "1000 T nm": 18.0}, "HSE06": {"100 T nm": 0.24, "1000 T nm": 18.0}}, "longitudinal_mean": {"r²SCAN": {"100 T nm": 0.18, "1000 T nm": 12.0}, "PBEsol": {"100 T nm": 0.18, "1000 T nm": 12.0}, "LAK": {"100 T nm": 0.18, "1000 T nm": 12.0}, "HSE06": {"100 T nm": 0.18, "1000 T nm": 12.0}}, "in_r²SCAN_at_100_T_nm": {"field along x": {"current along x": 0.058, "current along y": 0.044, "current along z": 0.4}, "field along y": {"current along x": 0.044, "current along y": 0.058, "current along z": 0.4}, "field along z": {"current along x": 0.27, "current along y": 0.27, "current along z": 0.43}}}, "Fermi_surface": {"r²SCAN": {"rho_lambda_1e-16_ohm_m2": {"along a": 17.5, "along c": 65.4, "mean": 23.1}, "mean_speed_1e5_m_s": 8.11, "ballistic_conductance_1e15_S_m2": {"(0001)": 0.19, "(10-10)": 0.389, "(11-20)": 0.383, "(10-11)": 0.383}}, "PBEsol": {"rho_lambda_1e-16_ohm_m2": {"along a": 17.6, "along c": 59.7, "mean": 23.0}, "mean_speed_1e5_m_s": 7.75, "ballistic_conductance_1e15_S_m2": {"(0001)": 0.199, "(10-10)": 0.389, "(11-20)": 0.383, "(10-11)": 0.383}}, "LAK": {"rho_lambda_1e-16_ohm_m2": {"along a": 17.5, "along c": 71.4, "mean": 23.3}, "mean_speed_1e5_m_s": 8.08, "ballistic_conductance_1e15_S_m2": {"(0001)": 0.181, "(10-10)": 0.388, "(11-20)": 0.381, "(10-11)": 0.381}}, "HSE06": {"rho_lambda_1e-16_ohm_m2": {"along a": 17.6, "along c": 64.9, "mean": 23.2}, "mean_speed_1e5_m_s": 9.03, "ballistic_conductance_1e15_S_m2": {"(0001)": 0.19, "(10-10)": 0.387, "(11-20)": 0.381, "(10-11)": 0.381}}}, "at_0_K": {"Hall_coefficient_1e-10_m3_C": {"r²SCAN": {"equal_mean_free_paths": {"field along a": -3.97, "field along c": -1.97, "mean": -3.31}, "equal_relaxation_times": {"field along a": -3.53, "field along c": -0.722, "mean": -2.59}}}, "largest_change_of_a_component_with_finer_meshes_and_sheets_in_r²SCAN": {"equal_mean_free_paths": {"1e-10_m3_C": 0.009, "percent_of_the_largest_component": 0.2}, "equal_relaxation_times": {"1e-10_m3_C": 0.007, "percent_of_the_largest_component": 0.2}}}, "copper_calculated_likewise": {"Hall_coefficient_at_295_K_1e-10_m3_C": {"with_the_phonons'_scattering": {"r²SCAN": -0.399, "PBEsol": -0.389, "RPBE": -0.477}, "equal_mean_free_paths": {"r²SCAN": -0.357, "PBEsol": -0.358, "LAK": -0.35, "HSE06": -0.375}, "equal_relaxation_times": {"r²SCAN": -0.452, "PBEsol": -0.453, "LAK": -0.444, "HSE06": -0.472}}, "transverse_magnetoresistance_at_100_T_nm_percent": {"r²SCAN": 0.027, "PBEsol": 0.027, "LAK": 0.027, "HSE06": 0.028}}, "structure_in_r²SCAN": {"conventional_cell": {"lengths_A": [4.3472, 4.3472, 18.476], "angles_deg": [90.0, 90.0, 120.0]}, "primitive_vectors_A": [[2.1736, 1.2549, 6.1587], [-2.1736, 1.2549, 6.1587], [0.0, -2.5099, 6.1587]], "fractional_sites": [["Li", 0.1446, 0.1446, 0.1446], ["Li", 0.8554, 0.8554, 0.8554], ["Li", 0.295, 0.295, 0.295], ["Li", 0.705, 0.705, 0.705], ["Si", 0.4387, 0.4387, 0.4387], ["Si", 0.5613, 0.5613, 0.5613]]}, "notes_on_the_results": {"doubts": ["In r²SCAN its ρλ differs 3.7-fold between directions, so a polycrystal's Hall coefficient can lie far from this mean."]}, "run_times": ["r²SCAN relaxation of the crystal, with a search for lower electronic states, in our DFT code (6 atoms): 110 s on 32 vCPUs (Intel Xeon).", "r²SCAN Fermi sheets at 295 K, with their orbits in a magnetic field, in our DFT code (6 atoms): 20 s on 16 vCPUs (AMD EPYC).", "r²SCAN Fermi sheets at 0 K, with their orbits in a magnetic field, in our DFT code, 2 runs (6 atoms): 10 to 25 s each on 16 vCPUs (Intel Xeon).", "PBEsol Fermi sheets at 295 K, with their orbits in a magnetic field, in our DFT code (6 atoms): 16 s on 16 vCPUs (Intel Xeon).", "LAK Fermi sheets at 295 K, with their orbits in a magnetic field, in our DFT code (6 atoms): 16 s on 16 vCPUs (AMD EPYC).", "HSE06 Fermi sheets at 295 K, with their orbits in a magnetic field, in our DFT code (6 atoms): 22 s on 16 vCPUs (Intel Xeon)."]}